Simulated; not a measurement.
{"material": "amorphous In₆₁Zn₃₉ oxide", "nominal_atomic_percent": {"In": 26.46, "O": 56.62, "Zn": 16.92}, "how_its_cells_were_made": "The learned potential PET-MAD-S 1.6 cooled 6 melts of about 98 atoms (starting temperature 3000 to 3400 K) at 67 to 220 K/ps, with its pressure corrected to DFT's, to 45% of their starting temperature, and then to 300 K in a few ps. VASP, in r²SCAN+rVV10 without spin, then relaxed each glass's atoms and volume at 0 K. Springs kept the hot anions from pairing. So fast a quench leaves more disorder than a real glass has, and the composition may really crystallise or unmix.", "cell": "Number 3 of 6. One cell's values scatter about the glass's.", "atoms_in_the_cell": {"In": 26, "O": 55, "Zn": 16}, "structure": {"method": "A learned potential's quench, last relaxed in r²SCAN+rVV10 by our DFT code.", "cubic_cell_side_angstrom": 10.73, "positions_angstrom": {"In": [[8.93, 6.76, 3.65], [5.9, 10.56, 10.63], [0.58, 0.98, 1.29], [8.75, 2.25, 10.62], [8.54, 10.39, 2.54], [10.28, 7.45, 0.84], [5.81, 8.23, 2.2], [1.72, 6.77, 9.24], [4.05, 6.58, 7.0], [9.46, 3.52, 6.5], [7.67, 7.73, 8.7], [9.87, 6.59, 6.7], [4.81, 7.75, 9.8], [2.61, 7.68, 1.64], [5.02, 5.26, 3.8], [3.63, 2.09, 10.39], [6.86, 6.73, 5.84], [3.69, 8.64, 4.55], [1.66, 8.95, 6.93], [4.48, 4.96, 0.51], [6.61, 4.4, 8.67], [0.29, 1.4, 8.43], [1.34, 5.63, 4.56], [6.21, 2.37, 2.35], [9.44, 0.25, 5.75], [4.2, 0.61, 7.28]], "O": [[8.03, 10.08, 4.52], [6.0, 6.71, 0.58], [8.24, 8.02, 6.7], [9.18, 0.13, 7.81], [2.83, 3.64, 1.01], [1.08, 6.37, 2.37], [7.09, 9.63, 1.36], [4.93, 1.25, 1.25], [4.14, 0.35, 9.3], [6.13, 0.64, 6.52], [2.63, 1.52, 3.62], [2.44, 0.56, 0.73], [7.06, 1.35, 9.83], [5.85, 4.42, 2.03], [5.3, 8.21, 5.92], [3.22, 2.33, 6.61], [4.96, 3.65, 9.74], [8.55, 5.4, 5.35], [0.33, 5.58, 10.37], [0.47, 4.78, 6.45], [5.07, 9.86, 3.52], [5.56, 2.89, 4.23], [1.24, 10.28, 8.56], [4.17, 7.04, 3.0], [6.85, 6.93, 3.62], [9.78, 3.08, 8.69], [0.32, 7.71, 7.96], [2.5, 7.24, 5.64], [5.81, 6.39, 8.38], [0.34, 3.83, 3.54], [8.62, 2.2, 5.04], [3.07, 10.22, 5.96], [5.32, 5.33, 5.83], [3.22, 8.17, 8.39], [10.62, 3.0, 0.89], [8.47, 5.75, 8.2], [1.92, 2.63, 9.13], [7.87, 4.2, 10.43], [0.27, 1.8, 6.33], [8.17, 1.88, 2.03], [3.27, 6.49, 10.72], [3.06, 4.45, 4.09], [10.08, 0.55, 10.41], [7.39, 3.06, 7.31], [6.23, 9.13, 9.13], [10.37, 0.63, 3.07], [1.3, 8.39, 0.07], [2.25, 9.23, 3.05], [4.26, 9.06, 0.7], [9.12, 8.23, 10.07], [9.69, 8.56, 2.54], [0.47, 9.91, 5.43], [2.77, 5.36, 8.1], [9.09, 5.85, 1.78], [10.63, 7.18, 4.77]], "Zn": [[2.12, 3.24, 2.79], [6.72, 2.41, 5.63], [2.54, 9.88, 10.03], [7.44, 1.0, 8.01], [9.65, 2.49, 3.42], [3.74, 2.69, 4.84], [9.53, 4.87, 9.5], [7.36, 5.45, 1.09], [2.1, 3.73, 7.4], [10.72, 4.76, 1.85], [0.46, 8.91, 3.78], [6.27, 9.84, 5.23], [3.58, 0.12, 2.42], [1.65, 0.86, 5.2], [1.28, 3.85, 10.45], [10.15, 9.57, 9.18]]}}, "density": {"method": "The volume that VASP's r²SCAN+rVV10 gave after the learned potential's quench.", "known_error": "It was 4% from the measured density (root mean square) in 45 oxide glasses and dense films.", "g_per_cm3": 6.6}, "thermal_conductivity": {"method": "Calculated by the harmonic theory of Allen and Feldman, in r²SCAN+rVV10 without spin, by our plane-wave PAW DFT code. That relaxed the cell's atoms again at its volume, to 0.003 eV/Å, and found its force constants by perturbation theory, at 500 eV and Γ. They were interpolated to 4×4×4 wavevectors, with the long-ranged forces of the Born charges. A mode's diffusivity sums its couplings to the others by the heat flux, and we gave that sum's delta function a Gaussian's standard deviation of 1 meV, which is four spacings of the lower half of the modes. The modes have Bose–Einstein statistics, and the structure is frozen at every temperature. Anharmonicity, the long free paths of sound waves, any electrons' heat and a film's interfaces are left out.", "known_error": "It usually reads low, and it failed its check on films. For about 55 bulk oxide glasses at room temperature, it gave a median 0.8 of the measured value, and 0.65 to 1.1 for eight in ten. About a quarter of those were measured as diffusivities, which we multiplied by our own heat capacities. For 19 oxide and nitride films the median was 0.8 too, but that range was 0.5 to 1.6, and it predicted the changes between one laboratory's films no better than assuming none. In–Zn and In–Ga–Zn oxides read 0.45 to 0.75, and no oxide of Hf or Zr could be checked. Other temperatures are nearly unchecked, and the cold values can be much lower still, as Si₃N₄'s was at 100 K.", "at_300_k_w_per_m_k": 0.796, "along_x_y_and_z_at_300_k_w_per_m_k": [0.799, 0.767, 0.821], "by_temperature_w_per_m_k": {"100 K": 0.468, "150 K": 0.605, "200 K": 0.695, "250 K": 0.755, "300 K": 0.796, "400 K": 0.843, "500 K": 0.869, "600 K": 0.883}}, "dielectric_response": {"method": "Perturbation theory in r²SCAN+rVV10 by our DFT code, on a shifted 2×2×2 mesh, with the ions' part from the harmonic modes at Γ. One soft mode can dominate that part in a cell.", "known_error": "These weren't themselves checked against measurements. In 356 oxide cells both constants were a median 2% above those of a method in VASP, whose static constant erred by about 25% against measured oxides. That one was 1.6 to 1.8 times too high for five of nine films with much La or Zr, and only 0.4 to 0.6 of the four highest measured constants, those of Nb₂O₅, SrTa₂O₆, LaLuO₃ and a bismuth borate.", "electronic_dielectric_constant": 4.5, "static_dielectric_constant": 14.4, "mean_born_charges_e": {"In": 3.21, "O": -2.15, "Zn": 2.18}}, "notes_on_the_results": {"remarks": ["1 of the 6 melts showed Bragg peaks at first, and ended amorphous only when cooled again, faster."]}, "run_times": ["r²SCAN+rVV10 relaxation, perturbation theory with a field and Allen–Feldman sums in our DFT code (97 atoms): 767 s on 16 vCPUs (AMD EPYC)."]}